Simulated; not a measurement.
{"formula": "LaAlO3", "space_group": "R-3c", "property": "Seebeck coefficient against doping and temperature", "of": {"carriers": "electrons"}, "method": {"name": "Boltzmann equation at a constant relaxation time, on r²SCAN's bands with spin–orbit coupling", "program": "The DFT code and BoltzTraP2 26.3.1", "known_error": "In our only tests with gaps over 1 eV in r²SCAN, on three oxides and TiCoSb, whose gaps reach 2.2 eV, it fell short of all 14 measured coefficients, typically by a third."}, "notes": ["BoltzTraP2 interpolated the bands from 258 k-points that symmetry leaves distinct, and misses further points near the edges by about 2 meV.", "Each mass is that of one parabolic band with as many electrons and the same conductivity or Seebeck coefficient.", "The values without an axis are for grains of all orientations side by side.", "While one sign of carrier conducts, the coefficient depends on how the relaxation time changes with energy, and not on its length. The second set of values has scattering in proportion to the density of states, which in doped crystals missed measurements by more, nearly always falling short, and sometimes had the wrong sign.", "The highest power factor is sought among the dopings of 10¹⁷ to 10²¹ per cm³ that give the coefficient the carriers' own sign, and leave the Fermi level within 0.5 eV of the gap.", "Doping only moves the Fermi level in the static crystal's bands, which is crude at 10²¹ per cm³. Phonon drag and polarons are left out, and whether the crystal can be so doped or so heated isn't calculated.", "The remaining notes are on the crystal's structure and ground state.", "The gap in r²SCAN is typically 20 to 30% too narrow, by our tests."], "values": {"net_doping_per_cm3": [1e+18, 1e+19, 1e+20, 1e+21], "seebeck_coefficient_microvolt_per_K": {"300 K": [-513, -317, -139, -36], "600 K": [-605, -408, -217, -70], "900 K": [-659, -461, -267, -101]}, "seebeck_coefficient_with_scattering_by_density_of_states_microvolt_per_K": {"300 K": [-454, -261, -98, -9], "600 K": [-548, -351, -164, -23], "900 K": [-600, -402, -209, -43]}, "seebeck_coefficient_by_axis_microvolt_per_K": {"a": {"300 K": [-513, -317, -139, -36], "600 K": [-605, -407, -216, -69], "900 K": [-659, -461, -266, -100]}, "c": {"300 K": [-514, -318, -140, -36], "600 K": [-606, -408, -218, -71], "900 K": [-661, -463, -269, -102]}}, "conductivity_over_relaxation_time_1e18_per_ohm_m_s": {"300 K": [0.036, 0.36, 3.5, 28], "600 K": [0.034, 0.34, 3.3, 26], "900 K": [0.03, 0.3, 2.9, 23]}, "conductivity_over_relaxation_time_by_axis_1e18_per_ohm_m_s": {"a": {"300 K": [0.036, 0.36, 3.5, 28], "600 K": [0.034, 0.34, 3.3, 26], "900 K": [0.03, 0.3, 2.9, 23]}, "c": {"300 K": [0.037, 0.37, 3.6, 29], "600 K": [0.034, 0.34, 3.4, 27], "900 K": [0.031, 0.31, 3.0, 24]}}, "fermi_level_above_the_conduction_band_bottom_eV": {"300 K": [-0.09, -0.02, 0.06, 0.27], "600 K": [-0.23, -0.11, 0.02, 0.26], "900 K": [-0.4, -0.23, -0.04, 0.23]}, "conductivity_mass_in_electron_masses": {"300 K": [0.77, 0.78, 0.8, 1.0], "600 K": [0.83, 0.83, 0.85, 1.1], "900 K": [0.93, 0.94, 0.96, 1.2]}, "seebeck_mass_in_electron_masses": {"300 K": [1.2, 1.2, 1.2, 1.2], "600 K": [1.2, 1.2, 1.2, 1.2], "900 K": [1.2, 1.2, 1.2, 1.2]}, "highest_power_factor_over_relaxation_time_1e10_W_per_m_K2_s": {"300 K": 6.9, "600 K": 18, "900 K": 28}, "doping_at_that_power_factor_per_cm3": {"300 K": 1e+20, "600 K": 3e+20, "900 K": 4e+20}, "seebeck_coefficient_at_that_power_factor_microvolt_per_K": {"300 K": -134, "600 K": -146, "900 K": -161}, "gap_of_these_bands_eV": 4.38}, "structure": {"cell": {"a": 5.368, "c": 13.11}, "sites": [["La", "6a", 0, 0, 0.25], ["Al", "6b", 0, 0, 0], ["O", "18e", 0.4704, 0, 0.25]], "relaxed_in": "r²SCAN", "starting_structure": "a measured one from the Crystallography Open Database"}, "ground_state": {"method": "r²SCAN", "program": "dft", "energy_above_hull_meV_per_atom": 0, "magnetic_order": "none"}, "notes_on_the_results": {"notes": ["The bands have a gap of 4.38 eV, against a gap of 4.38 eV without spin–orbit coupling. r²SCAN puts empty f bands too low and filled ones too high, so these results would be unreliable if the narrow f bands of La lay near a band edge, which this calculation doesn't tell.", "Within 0.3 eV of their bottom, the conduction bands have minima at Γ (one valley, shared by 2 bands)."]}, "run_times": {"this_property": ["r²SCAN+SOC single point with band energies, 2 runs (10 atoms, 108 k-points): 14 s (bands at 44 k-points) and 52 s (bands at 232 k-points) on 16 vCPUs (AMD EPYC).", "r²SCAN+SOC single point with band energies (10 atoms, 108 k-points, bands at 10 k-points): 25 s on 4 vCPUs (Intel Xeon).", "BoltzTraP2, band interpolation and Boltzmann transport (10 atoms, 15 bands, 258 irreducible k-points): 15 s on 4 vCPUs (Intel Xeon).", "BoltzTraP2, band interpolation and search for valleys (10 atoms, 15 bands, 258 irreducible k-points): 4 s on 4 vCPUs (Intel Xeon).", "Together these used 21 vCPU-minutes."]}}